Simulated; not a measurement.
{"formula": "CuNi3Se6", "space_group": "R3", "property": "plasma frequency and Fermi velocity", "method": {"name": "r²SCAN", "program": "The DFT code and BoltzTraP2 26.3.1", "known_error": "In our tests on 28 metals, its plasma frequencies missed the measured ones by 13% in the median and were mostly too high, most of all in the magnets Fe and FeSn, at 1.7 and 2.6 times the measured."}, "notes": ["BoltzTraP2 interpolated the bands from 568 irreducible k-points. The sums over the Fermi surface are at 300 K, without spin–orbit coupling. The plasma frequency is Drude's, unscreened. All electrons are taken to have one mean free path λ, which isn't calculated. Correlations that make electrons heavier are left out."], "values": {"plasma_frequency_eV": 3.15, "rms_fermi_velocity_1e5_m_per_s": 3.68, "resistivity_times_mean_free_path_1e-16_ohm_m2": 19.7, "lowest_plasma_frequency_eV": 2.97, "highest_plasma_frequency_eV": 3.23, "resistivity_times_mean_free_path_along_best_axis_1e-16_ohm_m2": 18.6, "resistivity_times_mean_free_path_along_worst_axis_1e-16_ohm_m2": 22.4}, "structure": {"cell": {"a": 6.162, "c": 16.13}, "sites": [["Cu", "3a", 0, 0, 0], ["Ni", "3a", 0, 0, 0.1974], ["Ni", "3a", 0, 0, 0.5077], ["Ni", "3a", 0, 0, 0.7017], ["Se", "9b", 0.0028, 0.6895, 0.1036], ["Se", "9b", 0.0385, 0.3595, 0.2682]], "relaxed_in": "r²SCAN", "starting_structure": "a calculated one from the Alexandria database"}, "ground_state": {"method": "r²SCAN", "program": "dft", "energy_above_hull_meV_per_atom": 92, "magnetic_order": "none"}, "notes_on_the_results": {"notes": ["The plasma frequency is 3.23 eV in the ab plane and 2.97 along c, with a root mean square of 3.15. On their own k-mesh, these sums have 0.50 states per eV and atom at the Fermi level.", "The resistivity times λ is 18.6 × 10⁻¹⁶ Ω m² in the ab plane and 22.4 along c, with a harmonic mean of 19.7."]}, "run_times": {"this_property": ["r²SCAN single point with band energies, 5 runs (10 atoms, 320 k-points): from 10 s (bands at 74 k-points) to 51 s (bands at 320 k-points) on 16 vCPUs, summing to 2.5 min.", "BoltzTraP2, band interpolation and Boltzmann transport, 3 runs (10 atoms, 6 bands): from 3 s (74 irreducible k-points) to 4 s (568 irreducible k-points) on 4 vCPUs, summing to 10 s.", "Together these used 40 vCPU-minutes."]}}